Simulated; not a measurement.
{"series": "Core levels after adsorption of ammonia and the primary amines, RNH2, on α-cristobalite SiO₂(101) with 4.9 single silanols per nm²", "what_changes": "the group R", "about": "These values are gathered from the members' own records, and the series may have further members that aren't given here. A pair of members is compared in the methods that have both. The methods disagree on it if two put it in opposite orders, each by more than any stated margin, and it's otherwise too close to tell if one is within that margin. Signs are counted likewise. A percentage is null where the mean size is within the margin. Agreement between methods doesn't show that they're right.", "quantities": [{"quantity": "N 1s binding energy from the clean face's vacuum level, in eV", "methods_and_checks": ["Plane-wave PAW DFT in VASP 6.6.1, as the difference of total energies with and without a core hole, corrected on a surface for the hole's periodic images. Each functional takes the same structure, which r²SCAN+rVV10 in our DFT code relaxed, mostly from a learned potential's proposal. Each element's binding energies are tied to one measured line, so the functionals' agreement on their size shows little, and it's their changes between members that test them. The runs have a frozen core, and on our test molecules r²SCAN's 2p shifts of Al, Si, P and S were on average 6 to 7% larger than all-electron PySCF's, by up to 0.6 eV, and some metals' were off by as large a share or more. A small shift whose initial- and final-state parts nearly cancel can be off by a larger one. A member with unlike atoms of an element gives the sort that its note names. Unless the quantity names an element, that atom can be of another element from one member to the next, as the one that binds comes first. Outside metals each face has its own zero, its vacuum level, so a change of binding energy between faces includes that of their potentials, and spectra wouldn't show it as it stands. Members can differ in their site and coverage, and their own records have the known errors."], "members": [{"member": "NH3", "note": "1s of N in NH3 (which has no bond to the surface), bonded to 3 H; its sort is unchecked against measurements", "r²SCAN": 405.84, "HSE06": 405.85, "PBEsol": 405.8}, {"member": "MeNH2", "note": "1s of N in MeNH2 (which has no bond to the surface), bonded to 2 H and C; its sort is unchecked against measurements", "r²SCAN": 405.57, "HSE06": 405.59, "PBEsol": 405.59}, {"member": "BuNH2", "note": "1s of N in BuNH2 (which has no bond to the surface), bonded to 2 H and C; its sort is unchecked against measurements", "r²SCAN": 405.33, "HSE06": 405.35, "PBEsol": 405.35}, {"member": "tBuNH2", "note": "1s of N in tBuNH2 (which has no bond to the surface), bonded to 2 H and C; its sort is unchecked against measurements", "r²SCAN": 405.0, "HSE06": 405.02, "PBEsol": 405.02}, {"member": "aniline", "note": "1s of N in aniline (which has no bond to the surface), bonded to 2 H and C; its sort is unchecked against measurements", "r²SCAN": 405.3, "HSE06": 405.3, "PBEsol": 405.3}], "agreement": {"margin": 0.1, "all methods": {"on_each_member's_sign": {"agree": 5, "disagree": 0}, "on_each_pair's_order": {"agree": 9, "disagree": 0, "too_close_to_tell": 1}}, "HSE06 against r²SCAN": {"on_each_member's_sign": {"agree": 5, "disagree": 0}, "on_each_pair's_order": {"agree": 9, "disagree": 0, "too_close_to_tell": 1}, "mean_difference": 0.014, "mean_absolute_difference_as_percent_of_the_mean_size": 0.0, "mean_absolute_difference_in_changes_between_members_as_percent_of_their_mean_size": 2.6}, "PBEsol against r²SCAN": {"on_each_member's_sign": {"agree": 5, "disagree": 0}, "on_each_pair's_order": {"agree": 9, "disagree": 0, "too_close_to_tell": 1}, "mean_difference": 0.004, "mean_absolute_difference_as_percent_of_the_mean_size": 0.0, "mean_absolute_difference_in_changes_between_members_as_percent_of_their_mean_size": 7.2}}}, {"quantity": "shift of the named atom's line from the free molecule's, in eV", "methods_and_checks": ["Plane-wave PAW DFT in VASP 6.6.1, as the difference of total energies with and without a core hole, corrected on a surface for the hole's periodic images. Each functional takes the same structure, which r²SCAN+rVV10 in our DFT code relaxed, mostly from a learned potential's proposal. Each element's binding energies are tied to one measured line, so the functionals' agreement on their size shows little, and it's their changes between members that test them. The runs have a frozen core, and on our test molecules r²SCAN's 2p shifts of Al, Si, P and S were on average 6 to 7% larger than all-electron PySCF's, by up to 0.6 eV, and some metals' were off by as large a share or more. A small shift whose initial- and final-state parts nearly cancel can be off by a larger one. A member with unlike atoms of an element gives the sort that its note names. Unless the quantity names an element, that atom can be of another element from one member to the next, as the one that binds comes first. Outside metals each face has its own zero, its vacuum level, so a change of binding energy between faces includes that of their potentials, and spectra wouldn't show it as it stands. Members can differ in their site and coverage, and their own records have the known errors."], "members": [{"member": "NH3", "note": "1s of N in NH3 (which has no bond to the surface), bonded to 3 H; counted from free NH3's N bonded to 3 H; its sort is unchecked against measurements", "r²SCAN": 0.32, "HSE06": 0.33, "PBEsol": 0.28}, {"member": "MeNH2", "note": "1s of N in MeNH2 (which has no bond to the surface), bonded to 2 H and C; counted from free MeNH2's N bonded to 2 H and C; its sort is unchecked against measurements", "r²SCAN": 0.47, "HSE06": 0.48, "PBEsol": 0.44}, {"member": "BuNH2", "note": "1s of N in BuNH2 (which has no bond to the surface), bonded to 2 H and C; counted from free BuNH2's N bonded to 2 H and C; its sort is unchecked against measurements", "r²SCAN": 0.58, "HSE06": 0.57, "PBEsol": 0.55}, {"member": "tBuNH2", "note": "1s of N in tBuNH2 (which has no bond to the surface), bonded to 2 H and C; counted from free tBuNH2's N bonded to 2 H and C; its sort is unchecked against measurements", "r²SCAN": 0.48, "HSE06": 0.48, "PBEsol": 0.45}, {"member": "aniline", "note": "1s of N in aniline (which has no bond to the surface), bonded to 2 H and C; counted from free aniline's N bonded to 2 H and C; its sort is unchecked against measurements", "r²SCAN": 0.01, "HSE06": 0.02, "PBEsol": -0.01}], "agreement": {"margin": 0.1, "all methods": {"on_each_member's_sign": {"agree": 4, "disagree": 0, "too_close_to_tell": 1}, "on_each_pair's_order": {"agree": 7, "disagree": 0, "too_close_to_tell": 3}}, "HSE06 against r²SCAN": {"on_each_member's_sign": {"agree": 4, "disagree": 0, "too_close_to_tell": 1}, "on_each_pair's_order": {"agree": 7, "disagree": 0, "too_close_to_tell": 3}, "mean_difference": 0.004, "mean_absolute_difference_as_percent_of_the_mean_size": 2.2, "mean_absolute_difference_in_changes_between_members_as_percent_of_their_mean_size": 3.8}, "PBEsol against r²SCAN": {"on_each_member's_sign": {"agree": 4, "disagree": 0, "too_close_to_tell": 1}, "on_each_pair's_order": {"agree": 8, "disagree": 0, "too_close_to_tell": 2}, "mean_difference": -0.03, "mean_absolute_difference_as_percent_of_the_mean_size": 8.1, "mean_absolute_difference_in_changes_between_members_as_percent_of_their_mean_size": 3.1}}}, {"quantity": "C 1s binding energy from the clean face's vacuum level, in eV", "methods_and_checks": ["Plane-wave PAW DFT in VASP 6.6.1, as the difference of total energies with and without a core hole, corrected on a surface for the hole's periodic images. Each functional takes the same structure, which r²SCAN+rVV10 in our DFT code relaxed, mostly from a learned potential's proposal. Each element's binding energies are tied to one measured line, so the functionals' agreement on their size shows little, and it's their changes between members that test them. The runs have a frozen core, and on our test molecules r²SCAN's 2p shifts of Al, Si, P and S were on average 6 to 7% larger than all-electron PySCF's, by up to 0.6 eV, and some metals' were off by as large a share or more. A small shift whose initial- and final-state parts nearly cancel can be off by a larger one. A member with unlike atoms of an element gives the sort that its note names. Unless the quantity names an element, that atom can be of another element from one member to the next, as the one that binds comes first. Outside metals each face has its own zero, its vacuum level, so a change of binding energy between faces includes that of their potentials, and spectra wouldn't show it as it stands. Members can differ in their site and coverage, and their own records have the known errors."], "members": [{"member": "MeNH2", "note": "1s of C in MeNH2 (which has no bond to the surface), bonded to 3 H and N; its sort is unchecked against measurements", "r²SCAN": 291.58, "HSE06": 291.58, "PBEsol": 291.52}, {"member": "BuNH2", "note": "1s of C in BuNH2 (which has no bond to the surface), bonded to 2 H, N and C; its sort is unchecked against measurements", "r²SCAN": 291.32, "HSE06": 291.35, "PBEsol": 291.31}, {"member": "tBuNH2", "note": "1s of C in tBuNH2 (which has no bond to the surface), bonded to N and 3 C; its sort is unchecked against measurements", "r²SCAN": 291.64, "HSE06": 291.71, "PBEsol": 291.73}, {"member": "aniline", "note": "1s of C in aniline (which has no bond to the surface), bonded to 2 C and N; its sort is unchecked against measurements", "r²SCAN": 291.54, "HSE06": 291.61, "PBEsol": 291.57}], "agreement": {"margin": 0.1, "all methods": {"on_each_member's_sign": {"agree": 4, "disagree": 0}, "on_each_pair's_order": {"agree": 3, "disagree": 0, "too_close_to_tell": 3}}, "HSE06 against r²SCAN": {"on_each_member's_sign": {"agree": 4, "disagree": 0}, "on_each_pair's_order": {"agree": 3, "disagree": 0, "too_close_to_tell": 3}, "mean_difference": 0.0425, "mean_absolute_difference_as_percent_of_the_mean_size": 0.0, "mean_absolute_difference_in_changes_between_members_as_percent_of_their_mean_size": 25.0}, "PBEsol against r²SCAN": {"on_each_member's_sign": {"agree": 4, "disagree": 0}, "on_each_pair's_order": {"agree": 3, "disagree": 0, "too_close_to_tell": 3}, "mean_difference": 0.0125, "mean_absolute_difference_as_percent_of_the_mean_size": 0.0, "mean_absolute_difference_in_changes_between_members_as_percent_of_their_mean_size": 49.0}}}]}